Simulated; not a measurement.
{"formula": "Bi3AuS5", "space_group": "C2/m", "property": "orbital make-up of the electronic states", "method": {"name": "r²SCAN+rVV10, with Löwdin's projections of the states", "program": "our DFT code", "known_error": "In our tests on 61 crystals, our DFT code and VASP agreed within 0.05 eV on a centre and 1 point on a share nine times in ten, but another choice of orbitals often changes a share by 10 to 60% of itself, and typically moves a centre by 0.1 eV, or by 0.3 for an early metal's d and 0.7 for a metal's p."}, "notes": ["Our DFT code projects the states on free atoms' orbitals, made orthogonal by Löwdin's method, and our own script averages over energy, so counts and shares are approximate.", "A shell's centre is the mean energy of the middle 80% of its filled states, over all its element's atoms, and its marks are the means around their 10% and 90% points. Its count includes its share of the bonds, so a formally empty shell has one too.", "Energies are from the valence-band top, and states are counted down to −12 eV, or −17 for Bi 6s, Bi 6p and S 3p. A shell may have gaps between its marks, so its centre is a mean and needn't be a level. Weight in a distant band can pull a mark far out, and the centre too.", "The shares of the highest filled and the lowest empty state are means over any states that are degenerate with them. Those within 0.3 eV can differ, since a flatter band nearby can outweigh that state.", "The rest of the states lies in shells that aren't named, such as most elements' outer s, or in no orbital, as between the atoms. Most metals' empty p shells aren't projected on, so their neighbours' counts and shares take in part of that weight.", "These states are calculated without spin–orbit coupling, which would split Au 5d and Bi 6p, and could mix or swap the make-up of the band edges.", "The remaining notes are on the crystal's structure and ground state.", "Without spin–orbit coupling, the gap in r²SCAN+rVV10 of a compound of Pb, Bi or Po can be far wider than the real one, as it is in PbTe and Bi₂Te₃.", "With spin–orbit coupling a gap in r²SCAN+rVV10 is usually too narrow, so it needn't be nearer the real one than the gap without."], "values": {"filled_shells": {"Bi 6s": {"electrons_per_atom": 1.9, "centre_eV": -10.99, "lower_mark_eV": -14.6, "upper_mark_eV": -4.3}, "Bi 6p": {"electrons_per_atom": 2.2, "centre_eV": null, "lower_mark_eV": null, "upper_mark_eV": -2.3}, "Au 5d": {"electrons_per_atom": 9.6, "centre_eV": -3.49, "lower_mark_eV": -5.4, "upper_mark_eV": -1.8}, "S 3p": {"electrons_per_atom": 4.7, "centre_eV": -3.48, "lower_mark_eV": -6.3, "upper_mark_eV": -1.5}}, "shares_within_0.3_eV_of_the_valence_band_top_percent": {"S 3p": 52, "Au 5d": 21, "Bi 6p": 13, "Bi 6s": 3, "the rest": 11}, "shares_within_0.3_eV_of_the_conduction_band_bottom_percent": {"Bi 6p": 59, "S 3p": 16, "Au 5d": 5, "Bi 6s": 1, "the rest": 19}, "shares_of_the_highest_filled_state_percent": {"S 3p": 59, "Au 5d": 23, "Bi 6p": 4, "Bi 6s": 4, "the rest": 9}, "shares_of_the_lowest_empty_state_percent": {"Bi 6p": 71, "S 3p": 6, "Au 5d": 4, "Bi 6s": 1, "the rest": 19}}, "structure": {"cell": {"a": 13.878, "b": 4.046, "c": 16.172, "beta": 96.01}, "sites": [["Bi", "4i", 0.0475, 0, 0.2768], ["Bi", "4i", 0.2153, 0, 0.609], ["Bi", "4i", 0.2861, 0, 0.1059], ["Au", "2a", 0, 0, 0], ["Au", "2d", 0, 0.5, 0.5], ["S", "4i", 0.0641, 0, 0.8713], ["S", "4i", 0.1694, 0, 0.4323], ["S", "4i", 0.3252, 0, 0.758], ["S", "4i", 0.3374, 0, 0.9569], ["S", "4i", 0.4373, 0, 0.3597]], "relaxed_in": "r²SCAN+rVV10", "starting_structure": "a guess, made by putting other elements into another crystal's structure, and relaxing or resizing it with learned potentials"}, "ground_state": {"method": "r²SCAN+rVV10", "program": "our DFT code", "energy_above_hull_meV_per_atom": 45, "magnetic_order": "none"}, "notes_on_the_results": {"notes": ["Part of Bi 6p lies far down, among the s bands, which pull its lower mark down to −12.9 eV, and can pull its centre too, which comes out at −5.14 eV, so neither is given as a value."]}, "run_times": {"this_property": ["Our DFT code, r²SCAN+rVV10 single point with density of states (18 atoms, 192 k-points, 784-point k-mesh for the density of states): 75 s on 16 vCPUs (AMD EPYC)."]}}